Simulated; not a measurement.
{"film": "Ru", "face": "Ru(0001)", "precursor": "Ru(Me-amd)2(CO)2", "co_reactants": ["(CH3)2NNH2"], "abbreviations": {"HMe-amd": "N,N'-dimethylacetamidine, C4H10N2", "Me-amd": "N,N'-dimethylacetamidinate, C4H9N2"}, "about": "A calculated cycle of thermal atomic layer deposition (ALD), in growth on one face of the film itself, so it says nothing of nucleation on another material. Its values are calculated, and use a measurement only where they say so. The precursor and the process may never have been tried, and volatility wasn't calculated. * marks an adsorbed species, (g) a gas and (s) a solid. Formulas show which atoms are joined, and no multiple bonds.", "caveat": "In rev-vdW-DF2's tests of this slab with Cl, CO and an adatom, a finer k-mesh than the energies' moved an energy of adsorption by up to 0.01 eV (0.5%), a wider cell (where the site was the same) by 0.01 eV (0.6%), and more held layers by 0.07 eV (3.3%), where the percentages are of those energies' mean size.", "series": ["Thermal ALD on Ru(0001) with (CH3)2NNH2, in which the metal's precursor changes", "Thermal ALD on Ru(0001) from Ru(Me-amd)2(CO)2, in which the co-reactant changes", "Thermal ALD from Ru(Me-amd)2(CO)2 and (CH3)2NNH2, in which the film or its face changes"], "conditions": "Ru(Me-amd)2(CO)2 at 10 Pa for 2 s, then (CH3)2NNH2 at 100 Pa for 10 s, each followed by 5 s in vacuum.", "method": {"slab": "The slab was cut from the crystal at rev-vdW-DF2's lattice (a = 2.711, c = 4.276 Å), and is 6.4 Å thick, with its lowest 50% of atoms held.", "dft": "Plane-wave PAW DFT in our DFT code. Each adsorbed fragment and each step was calculated alone on a slab about 11 to 14 Å wide. Learned potentials proposed poses and paths, and rev-vdW-DF2 gave the structures and the adsorbates' harmonic vibrations. r²SCAN+rVV10, optB88-vdW and RPBE are single points on those. optB88-vdW is close kin to rev-vdW-DF2, so their agreement shows little. RPBE has no dispersion, and can leave a molecule unbound on those structures, which acts as a false barrier to its landing, so its kinetics means little for bulky precursors.", "network": "The steps were listed by rule: the loss of each ligand, the scissions of small fragments, chosen transfers of H and of ligands, and the ways to volatile products. A step outside that list may be faster. A metal complex or silane that any of our cycles doses is taken only in the pose in which it lands, even where a step makes it on the face. Some have a form that is lower by 0.2 to about 2 eV, so such a step can be far too slow. A larger ligand breaks down only by the one or two routes that a rough search with the learned potential PET-MAD found easiest, and takes H in one order. That choice matters: for one Ru precursor, adding other cycles' carbon fragments cut the growth 7 to 600 times, and the precursor's own deposition thousands of times.", "rates": "Harmonic transition-state theory, on the adsorbates' own modes less a saddle's lowest, with those under 50 cm⁻¹ raised to that, and ideal gases with their full entropy. There's no tunnelling, and equivalent paths count once. Diffusion and a molecule's landing in its adsorbed state are assumed to have no barrier. An atom joins or leaves a solid, with no barrier, as a bare adatom. On a flat face a lone one usually lies well above the solid, so the last ligand may leave more easily at a real step or island. A metal atom can also do so with one of the face's O, as at a kink, and in a further run with one halogen. Either can give etching, which may or may not be real. Where DFT's layers of a compound film's own elements, or of Al or Zn, gather into islands, atoms also pass straight between those and the solids, which can speed etching as well as growth, though a step's values are a lone adatom's. Other atoms first have to leave theirs.", "simulation": "Our own mean-field rate equations, with 15 sites a nm² and nothing fitted to measurements, ran from the clean face for up to 100 cycles. Residues can go on building up for thousands, so even a growth that isn't marked as still changing may later fall, or stop. By-products never return, one with a metal, Si or B but no C or H leaves no faster than its vapour pressure in that functional allows (where it isn't also a reactant, and the calculated solids and 100 Pa of O2 can make it up; RPBE's is often many powers of ten above the others', and can give false etching), and the face keeps its structure. In a cycle, residues stay on top and block the face, and a solid that their chemical potentials favour is only noted. The precursor was also run by itself, on the steps that all its cycles on this face share, and once more with its metal's carbides, nitrides, oxides and phosphides free to grow and one atomic layer of the film within reach. Any carbon of its own can also become graphite, with no barrier, in a third such run, and in no other. In those three its own O, and its N except on a nitride, are crowded as its other fragments are. No other solid has a surface of its own, so the model can miss the growth of an oxide that ends a real window. The cycles ended sooner only where they repeated exactly, or were very slow to integrate. Any others are marked as still changing if their deposit varied by over 5% plus 0.005 atoms a nm² in the last 30, unless they swing. A swing's mean can depend on the time steps. Bare foreign adatoms that are under 1e-20 a site name no solid, unless the face also holds islands of them, or bare carbon chains.", "crowding": "A fragment's binding weakens as in DFT's layers of it, or of one with the same two or more atoms other than H, and steeply beyond the densest, which a small cell can make too sharp for a large ligand. Any other, and NH3, is raised by the layer's spreading pressure times its van der Waals footprint, and if it's volatile by at most its binding. Any attraction in DFT's layers is left out, unless single atoms gather into islands. A gas with a calculated vapour pressure counts as volatile above 1e-4 Pa, a sharp switch that can itself start or stop the growth. Only this cycle's own layers lend their curves, so another cycle on this face may crowd the same fragment differently. A molecule that may lie on top of the layer takes almost no room, so one that evaporates slowly can pile up past a layer. A metal complex's saddle is raised as its reactants are, and any other by the mean of its two sides. There are no hydrogen bonds between unlike species, so NH3 and H2O are hindered too much. In 5678 of our rev-vdW-DF2 calculations of a fragment or a saddle in a layer of another, made after this rule was chosen, the mean rise was 0.52 eV, and 0.80 eV by this rule, whose mean error was 0.50 eV (77% of the rises' mean size). 40% of those layers were of O, CO, Cl or F, and 75% on pure metals. A full layer can jam, since a step's products need their whole size in it, which can give a false lack of growth. Growth can be very sensitive to those sizes: making one residue 7% smaller cut one cycle's a hundredfold, and giving fragments that differ only in H their own sizes, in place of one, moved some onsets by over 200 K, in several functionals alike. The model also assumes that H crowds only H, that bare metal atoms crowd only each other, that a co-reactant's own O, N, halogen, Si, B, Al or Zn species crowd only each other (but for O beside a halide or oxide precursor), and that all the rest crowd each other. In DFT's layers those groups do crowd each other. The assumption stands in for a real layer's defects and for reactions on top of it, so the groups' amounts can add up to more than a real face holds. One further run has a single group. Where a layer was calculated in two cells, and its lone fragment binds more strongly in the wider one than in the narrower, that gain counts as part of the crowding here, also for the fragments that take its curve, and so isn't in the printed steps."}, "checks_against_measurements": ["This model missed our pass mark against published processes (70% of each outcome right, and temperatures within 50 K, better than guessing their median and 75% in order). So did an earlier version, whose cases guided its changes. It ran at its own doses, on flat faces, and is fitted to no case, but wasn't built blind to any. Growth counted, self-limited or not, at any temperature that the paper tried, unless one foreign solid stayed favoured. The figures are rev-vdW-DF2's. Its new cases are too few for a pass. Of 6 processes that grew the metal, it grew it in 3, but all of those are just old cases with one more dose. In 6 that grew an oxide or a nitride, it grew no metal, but nothing else either. For 7 precursors, its temperatures of decomposition were a mean 219 K from the published ones (42% of the absolute temperature; +162 K with its sign), or 120 K (23%; +40 K) if their carbon can become graphite, against 85 K for guessing their median. Many of the published ones are only upper bounds, and one is disputed. On the old cases, which are no test of the changes, it grew the metal in 19 of the 24 that did (RPBE in 4, and rev-vdW-DF2 in 2 if every adsorbate crowds every other), and wrongly in 3 of the 11 that didn't. It was off by 78 K (16%; +58 K) in 18 lowest reported temperatures of growth, against 47 K for guessing, and by 267 K (50%; +255 K) in 8 of decomposition, or 126 K (24%; +37 K) with graphite, against 86 K. Temperatures outside 50 to 650 °C count as those ends, and without graphite 9 of the 15 precursors didn't decompose below 650 °C. Most of the processes that grew the metal burn the ligands of Ru, Rh or Ir, and none confirms the model's growth from a chloride, or of a silicide or an aluminide.", "Against the tabulated enthalpies of 26 whole reactions of 12 precursors (halides, carbonyls and RuO₄), for each molecule of precursor, the mean absolute error was 1.57 eV (47% of the mean size) in rev-vdW-DF2, 1.59 (47%) in r²SCAN+rVV10, 1.94 (57%) in optB88-vdW and 1.76 (52%) in RPBE. Every one was too far uphill in every method, so the methods' spread doesn't show this error. VASP repeated three of them in all but RPBE, and was a further 0.05 to 0.36 eV uphill (2% to 13% of the error). In rev-vdW-DF2, 93 differences between them of over 0.3 eV (5.1 on average) were 15% off, and 95% had the right sign. So rev-vdW-DF2 missed our pass mark (0.5 eV and 15%). For 3 that burn two precursors' ligands, the mean absolute error was 5.53 eV (8.9% of the mean size) in rev-vdW-DF2, 4.46 (7.1%) in r²SCAN+rVV10, 5.67 (9.1%) in optB88-vdW and 4.88 (7.8%) in RPBE. So rev-vdW-DF2 missed our pass mark (the same).", "Against 15 barriers of small molecules on Ru, Rh, Ir and NiAl, derived from measurements (three are those of functionals that match molecular beams, one of them RPBE), the mean absolute error was 0.41 eV (46% of the mean size) in rev-vdW-DF2, 0.50 (55%) in r²SCAN+rVV10, 0.35 (39%) in optB88-vdW and 0.16 (18%) in RPBE. On average rev-vdW-DF2 put the 7 from the gas 0.56 eV (77%) too low, the 5 splittings on the surface 0.29 eV (31%) too low and the 3 recombinations 0.28 eV (22%) too high. In rev-vdW-DF2, 29 differences between them of over 0.2 eV (0.87 on average) were 58% off, and 86% had the right sign. So rev-vdW-DF2 missed our pass mark (0.2 eV and 25%, with differences under 50% off and 85% right in sign). RPBE met it. Trends between faces are barely tested. No measured case had a halogen, a precursor or a large ligand, or was on Mo or a silicide.", "Against 9 binding energies of H, O and small molecules on Ru, Rh and Ir, derived from measurements, the mean absolute error was 0.33 eV (29% of the mean size) in rev-vdW-DF2, 0.49 (43%) in r²SCAN+rVV10, 0.33 (29%) in optB88-vdW and 0.29 (25%) in RPBE. In rev-vdW-DF2, all of them were too strong. RPBE's error is mostly that of NH₃ and two alkanes, which it binds too weakly or not at all. In rev-vdW-DF2, 7 differences between them of over 0.2 eV (0.61 on average) were 25% off, and 100% had the right sign. So rev-vdW-DF2 missed our pass mark (0.2 eV and 25%, with differences under 50% off and 85% right in sign). Trends between faces are barely tested. No measured case had a halogen, a precursor or a large ligand, or was on Mo or a compound."], "this_network": {"fragments": 98, "steps": {"with a saddle": 154, "with no saddle on their lowest proposed path": 3, "with an estimated top": 1}, "layers": 17}, "how_steps_are_given": "Each functional's list is the reaction energy and the barrier (electronic, in eV), and log10 of the rate constant per second at 200, 300 and 400 °C. All are for the bare face, and count from reactants that lie apart, so crowding changes them. A rate is the constant times each reactant's coverage, and a landing's is for one site at its dose's pressure. The bonds and the prefactor are rev-vdW-DF2's, and the prefactor goes with the electronic barrier at 300 °C. The lists of fastest steps rank only scissions, chosen transfers and desorption, and not additions or most other reverse steps, which may be faster.", "cycle": {"simulation": "rev-vdW-DF2's at 350 °C", "outcome": "self-limited growth, with solid C favoured", "its last cycle's balance for each Ru atom, to two figures, without traces but with side reactions, which an endless supply of gas can make huge": "Ru(Me-amd)2(CO)2(g) + 4800 (CH3)2NNH2(g) → Ru(s) + 3.6 CH3NCH2(g) + 0.18 C2H2(g) + 9600 HCN(g) + 2 CO(g) + 14000 H2(g)", "route": "One closed route along that cycle's net flows, for one unit of Ru. Others run beside it, so its net reaction needn't be the balance.", "net": {"reaction": "Ru(Me-amd)2(CO)2(g) + 4 (CH3)2NNH2(g) → Ru(s) + 4 CH3NCH2(g) + 8 HCN(g) + 2 CO(g) + 11 H2(g)", "electronic energy, and free energy at 200, 300 and 400 °C with each gas at 1 bar, in eV": {"rev-vdW-DF2": [16.9, 0.03, -2.79, -5.64], "r²SCAN+rVV10": [18.86, 1.99, -0.83, -3.68], "optB88-vdW": [16.04, -0.82, -3.65, -6.5], "RPBE": [13.42, -3.44, -6.27, -9.12]}, "agreement": "The functionals agree on the sign at 300 °C, where they differ by up to 5.44 eV, or 161% of its mean size.", "by_other_methods": {"about": "Enthalpy at 298 K, partly from measurement. The gases and the solid's free atoms are in each method, in Gaussians, with rev-vdW-DF2's vibrations. The atoms condense by their elements' measured enthalpies of sublimation (CRC Handbook, 2000), and a compound forms from its elements in rev-vdW-DF2. It has no spin–orbit coupling, whose lowering of a heavy atom would put deposition further downhill. No rate or simulation uses it. Against the tabulated enthalpies of 12 reductions of gaseous halides and oxides by H₂, the mean absolute error was 0.46 eV (20% of the mean size) in ωB97M-V, 0.55 (23%) in ωB97M(2) and 0.35 (15%) in CCSD(T). So ωB97M-V missed our pass mark (0.5 eV and 15%). On the 26 reactions by which the slabs' methods were checked, the mean absolute error was 0.72 eV (21% of the mean size) in ωB97M-V, 0.85 (25%) in ωB97M(2) and 0.32 (9.4%) in CCSD(T). On the 3 that burn ligands, the mean absolute error was 1.68 eV (2.7% of the mean size) in ωB97M-V, 1.68 (2.7%) in ωB97M(2) and 0.32 (2.1%) in CCSD(T) (on the 1 that gave a value). No scored case had Rh or Ir.", "enthalpy_at_25_°C_eV": {"CCSD(T)": 11.2, "ωB97M-V": 12.17, "ωB97M(2)": 12.24}}}, "doses": [{"dose": "Ru(Me-amd)2(CO)2", "sum": "Ru(Me-amd)2(CO)2(g) → Ru(s) + 4 HCN(g) + 2 CO(g) + 6 H2(g) + 2 CHC*", "steps": [{"step": "Ru(Me-amd)2(CO)2(g) → Ru(Me-amd)2(CO)2*", "rev-vdW-DF2": [-4.72, 0.0, 3.6, 3.6, 3.6], "r²SCAN+rVV10": [-5.53, 0.0, 3.6, 3.6, 3.6], "optB88-vdW": [-4.61, 0.0, 3.6, 3.6, 3.6], "RPBE": [-0.78, 0.0, 0.0, -1.4, -2.3]}, {"step": "Ru(Me-amd)2(CO)2* → Ru(Me-amd)(CO)2* + Me-amd*", "note": "Its top is the highest of several saddles.", "rev-vdW-DF2": [-0.67, 0.33, 10.3, 10.9, 11.4], "r²SCAN+rVV10": [-0.61, 0.4, 9.6, 10.3, 10.9], "optB88-vdW": [-0.58, 0.22, 11.4, 11.9, 12.2], "RPBE": [-0.78, 0.0, 13.0, 13.1, 13.1], "bonds_at_the_saddle": "Ru–N 2.71 Å", "log10_prefactor": 13.8}, {"step": "Ru(Me-amd)(CO)2* → Ru(Me-amd)(CO)* + CO*", "rev-vdW-DF2": [0.04, 0.51, 7.8, 8.8, 9.5], "r²SCAN+rVV10": [0.01, 0.49, 8.0, 9.0, 9.6], "optB88-vdW": [-0.08, 0.45, 8.4, 9.3, 9.9], "RPBE": [-0.53, 0.31, 9.9, 10.5, 10.9], "bonds_at_the_saddle": "Ru–O 2.88 Å", "log10_prefactor": 13.2}, {"step": "Ru(Me-amd)(CO)* → Ru(CO)* + Me-amd*", "rev-vdW-DF2": [0.25, 0.49, 8.0, 8.9, 9.6], "r²SCAN+rVV10": [0.22, 0.5, 7.9, 8.8, 9.4], "optB88-vdW": [0.31, 0.5, 8.0, 8.9, 9.5], "RPBE": [0.23, 0.44, 8.6, 9.4, 9.9], "bonds_at_the_saddle": "Ru–N 3.60 Å", "log10_prefactor": 13.2}, {"step": "Me-amd* → CH3NC(CH3)NCH2* + H*", "times": "2", "rev-vdW-DF2": [-0.42, 0.44, 10.0, 10.6, 11.1], "r²SCAN+rVV10": [-0.42, 0.48, 9.7, 10.3, 10.8], "optB88-vdW": [-0.33, 0.54, 9.0, 9.8, 10.4], "RPBE": [-0.32, 0.51, 9.3, 10.0, 10.5], "bonds_at_the_saddle": "C–H 1.50 Å", "log10_prefactor": 14.5}, {"step": "CH3NC(CH3)NCH2* → CH3NC(CH3)NCH* + H*", "times": "2", "rev-vdW-DF2": [-0.17, 0.47, 9.4, 10.0, 10.5], "r²SCAN+rVV10": [-0.23, 0.43, 9.7, 10.3, 10.8], "optB88-vdW": [-0.07, 0.56, 8.4, 9.2, 9.8], "RPBE": [-0.11, 0.51, 8.9, 9.7, 10.2], "bonds_at_the_saddle": "C–H 1.53 Å", "log10_prefactor": 14.1}, {"step": "CH3NC(CH3)NCH* → CH3NC(CH3)NC* + H*", "times": "2", "rev-vdW-DF2": [-0.12, 0.59, 8.0, 8.8, 9.5], "r²SCAN+rVV10": [-0.23, 0.51, 8.7, 9.5, 10.0], "optB88-vdW": [-0.08, 0.63, 7.4, 8.4, 9.1], "RPBE": [-0.24, 0.55, 8.4, 9.2, 9.7], "bonds_at_the_saddle": "C–H 1.45 Å", "log10_prefactor": 14.0}, {"step": "CH3NC(CH3)NC* → CH2NC(CH3)NC* + H*", "times": "2", "rev-vdW-DF2": [-0.36, 0.4, 10.1, 10.6, 10.9], "r²SCAN+rVV10": [-0.37, 0.43, 9.8, 10.3, 10.7], "optB88-vdW": [-0.26, 0.5, 9.0, 9.7, 10.2], "RPBE": [-0.19, 0.55, 8.5, 9.3, 9.8], "bonds_at_the_saddle": "C–H 1.55 Å", "log10_prefactor": 14.1}, {"step": "CH2NC(CH3)NC* → CHNC(CH3)NC* + H*", "times": "2", "rev-vdW-DF2": [-0.36, 0.27, 11.5, 11.8, 12.0], "r²SCAN+rVV10": [-0.37, 0.27, 11.5, 11.8, 12.0], "optB88-vdW": [-0.26, 0.36, 10.5, 10.9, 11.3], "RPBE": [-0.25, 0.36, 10.5, 11.0, 11.3], "bonds_at_the_saddle": "C–H 1.59 Å", "log10_prefactor": 14.1}, {"step": "CHNC(CH3)NC* → CNC(CH3)NC* + H*", "times": "2", "rev-vdW-DF2": [-0.25, 0.38, 10.2, 10.7, 11.0], "r²SCAN+rVV10": [-0.33, 0.17, 12.4, 12.5, 12.6], "optB88-vdW": [-0.22, 0.47, 9.2, 9.8, 10.3], "RPBE": [-0.37, 0.57, 8.1, 8.9, 9.6], "bonds_at_the_saddle": "C–H 1.50 Å", "log10_prefactor": 14.0}, {"step": "CNC(CH3)NC* → CNC(CH2)NC* + H*", "times": "2", "rev-vdW-DF2": [0.04, 0.83, 4.1, 5.4, 6.3], "r²SCAN+rVV10": [-0.16, 0.68, 5.8, 6.7, 7.5], "optB88-vdW": [0.24, 1.04, 2.0, 3.6, 4.8], "RPBE": [0.69, 1.44, -2.3, 0.1, 1.8], "bonds_at_the_saddle": "C–H 1.53 Å", "log10_prefactor": 12.7}, {"step": "CNC(CH2)NC* → CH2CNC* + CN*", "times": "2", "rev-vdW-DF2": [0.17, 1.08, 2.7, 4.6, 6.0], "r²SCAN+rVV10": [0.11, 1.14, 2.1, 4.1, 5.6], "optB88-vdW": [0.14, 1.07, 2.8, 4.7, 6.1], "RPBE": [0.07, 1.06, 2.9, 4.8, 6.2], "bonds_at_the_saddle": "N–C 2.01 Å", "log10_prefactor": 14.1}, {"step": "CH2CNC* → CH2C* + CN*", "times": "2", "rev-vdW-DF2": [-0.73, 0.45, 9.0, 9.8, 10.4], "r²SCAN+rVV10": [-0.88, 0.46, 8.9, 9.7, 10.3], "optB88-vdW": [-0.78, 0.44, 9.1, 9.9, 10.4], "RPBE": [-0.82, 0.43, 9.2, 10.0, 10.5], "bonds_at_the_saddle": "N–C 1.83 Å", "log10_prefactor": 13.8}, {"step": "Ru(CO)* → Ru* + CO*", "rev-vdW-DF2": [-0.19, 0.27, 10.0, 10.5, 10.9], "r²SCAN+rVV10": [-0.21, 0.27, 9.9, 10.5, 10.8], "optB88-vdW": [-0.22, 0.26, 10.1, 10.5, 10.9], "RPBE": [-0.22, 0.31, 9.6, 10.2, 10.6], "bonds_at_the_saddle": "Ru–C 2.84 Å", "log10_prefactor": 12.9}, {"step": "CH2C* → CHC* + H*", "times": "2", "rev-vdW-DF2": [-0.1, 0.81, 6.2, 7.5, 8.4], "r²SCAN+rVV10": [-0.18, 0.77, 6.6, 7.8, 8.7], "optB88-vdW": [0.03, 0.94, 4.8, 6.3, 7.4], "RPBE": [0.05, 0.93, 4.9, 6.4, 7.4], "bonds_at_the_saddle": "C–H 1.48 Å", "log10_prefactor": 14.6}, {"step": "CN* + H* → HCN*", "times": "4", "rev-vdW-DF2": [0.1, 0.85, 4.3, 5.9, 7.0], "r²SCAN+rVV10": [0.2, 0.9, 3.7, 5.4, 6.6], "optB88-vdW": [0.11, 0.86, 4.2, 5.8, 6.9], "RPBE": [0.16, 0.84, 4.4, 6.0, 7.1], "bonds_at_the_saddle": "C–H 1.47 Å", "log10_prefactor": 13.4}, {"step": "HCN* → HCN(g)", "times": "4", "rev-vdW-DF2": [2.05, 2.05, -4.6, -0.9, 1.7], "r²SCAN+rVV10": [2.3, 2.3, -7.3, -3.1, -0.2], "optB88-vdW": [1.86, 1.86, -2.7, 0.7, 3.1], "RPBE": [1.21, 1.21, 4.3, 6.4, 8.0], "log10_prefactor": 17.1}, {"step": "CO* → CO(g)", "times": "2", "rev-vdW-DF2": [2.03, 2.03, -5.3, -1.7, 0.8], "r²SCAN+rVV10": [2.22, 2.22, -7.3, -3.4, -0.6], "optB88-vdW": [1.99, 1.99, -4.8, -1.3, 1.1], "RPBE": [1.65, 1.65, -1.2, 1.7, 3.7], "log10_prefactor": 16.2}, {"step": "2 H* → H2*, with no saddle by assumption", "times": "6", "note": "Many starts of H2* fell apart as they relaxed on the learned potential PET-MAD, so the simulation lets it split and rejoin with no saddle, beside any path that has one. DFT didn't test that.", "reaction_energy_eV": {"rev-vdW-DF2": 0.71, "r²SCAN+rVV10": 0.77, "optB88-vdW": 0.67, "RPBE": 0.66}}, {"step": "H2* → H2(g)", "times": "6", "rev-vdW-DF2": [0.52, 0.52, 9.1, 9.9, 10.5], "r²SCAN+rVV10": [0.69, 0.69, 7.3, 8.5, 9.3], "optB88-vdW": [0.44, 0.44, 9.9, 10.6, 11.1], "RPBE": [0.28, 0.28, 11.6, 12.0, 12.3], "log10_prefactor": 14.5}, {"step": "Ru* → Ru(s)", "reaction_energy_eV": {"rev-vdW-DF2": -1.34, "r²SCAN+rVV10": -1.37, "optB88-vdW": -1.26, "RPBE": -1.24}}]}, {"dose": "(CH3)2NNH2", "sum": "4 (CH3)2NNH2(g) + 2 CHC* → 4 CH3NCH2(g) + 4 HCN(g) + 5 H2(g)", "steps": [{"step": "(CH3)2NNH2(g) → (CH3)2NNH2*", "times": "4", "rev-vdW-DF2": [-1.81, 0.0, 5.0, 5.0, 4.9], "r²SCAN+rVV10": [-2.06, 0.0, 5.0, 5.0, 4.9], "optB88-vdW": [-1.81, 0.0, 5.0, 5.0, 4.9], "RPBE": [-0.49, 0.0, 4.5, 3.9, 3.4]}, {"step": "(CH3)2NNH2* → N(CH3)2* + NH2*", "times": "4", "rev-vdW-DF2": [-1.45, 0.34, 10.3, 10.8, 11.2], "r²SCAN+rVV10": [-1.55, 0.44, 9.3, 10.0, 10.4], "optB88-vdW": [-1.44, 0.3, 10.7, 11.2, 11.5], "RPBE": [-1.33, 0.34, 10.3, 10.8, 11.2], "bonds_at_the_saddle": "N–N 1.93 Å", "log10_prefactor": 13.8}, {"step": "N(CH3)2* → CH3NCH2* + H*", "times": "4", "rev-vdW-DF2": [-0.37, 0.41, 9.7, 10.3, 10.7], "r²SCAN+rVV10": [-0.37, 0.44, 9.4, 10.0, 10.5], "optB88-vdW": [-0.3, 0.49, 8.9, 9.6, 10.1], "RPBE": [-0.29, 0.46, 9.1, 9.8, 10.3], "bonds_at_the_saddle": "C–H 1.50 Å", "log10_prefactor": 13.9}, {"step": "CH3NCH2* → CH3NCH2(g)", "times": "4", "rev-vdW-DF2": [1.98, 1.98, -2.6, 0.9, 3.4], "r²SCAN+rVV10": [2.19, 2.19, -4.9, -0.9, 1.8], "optB88-vdW": [1.92, 1.92, -2.0, 1.4, 3.8], "RPBE": [0.87, 0.87, 9.2, 10.7, 11.7], "log10_prefactor": 18.3}, {"step": "NH2* → NH* + H*", "times": "4", "rev-vdW-DF2": [-0.68, 0.69, 7.2, 8.2, 9.0], "r²SCAN+rVV10": [-0.77, 0.69, 7.2, 8.2, 9.0], "optB88-vdW": [-0.62, 0.75, 6.6, 7.7, 8.5], "RPBE": [-0.55, 0.79, 6.1, 7.3, 8.2], "bonds_at_the_saddle": "N–H 1.36 Å", "log10_prefactor": 14.3}, {"step": "NH* → H* + N*", "times": "4", "rev-vdW-DF2": [-0.18, 1.07, 3.3, 5.1, 6.3], "r²SCAN+rVV10": [-0.25, 1.1, 3.0, 4.8, 6.1], "optB88-vdW": [-0.13, 1.12, 2.9, 4.7, 6.0], "RPBE": [-0.15, 1.09, 3.2, 5.0, 6.2], "bonds_at_the_saddle": "N–H 1.44 Å", "log10_prefactor": 14.5}, {"step": "CHC* + H* → C2H2*", "times": "2", "rev-vdW-DF2": [0.07, 0.75, 5.4, 6.8, 7.8], "r²SCAN+rVV10": [0.15, 0.8, 4.9, 6.4, 7.5], "optB88-vdW": [0.02, 0.75, 5.4, 6.9, 7.8], "RPBE": [0.01, 0.74, 5.5, 6.9, 7.9], "bonds_at_the_saddle": "C–H 1.59 Å", "log10_prefactor": 13.4}, {"step": "C2H2* → 2 CH*", "times": "2", "rev-vdW-DF2": [-0.42, 0.8, 4.8, 6.2, 7.2], "r²SCAN+rVV10": [-0.53, 0.82, 4.5, 6.0, 7.0], "optB88-vdW": [-0.45, 0.78, 5.0, 6.3, 7.3], "RPBE": [-0.38, 0.79, 4.9, 6.3, 7.3], "bonds_at_the_saddle": "C–C 2.09 Å", "log10_prefactor": 13.2}, {"step": "CH* + N* → HCN*", "times": "4", "rev-vdW-DF2": [1.1, 1.74, -5.2, -1.9, 0.4], "r²SCAN+rVV10": [1.22, 1.9, -6.9, -3.3, -0.8], "optB88-vdW": [1.12, 1.76, -5.4, -2.1, 0.2], "RPBE": [1.07, 1.7, -4.8, -1.6, 0.6], "bonds_at_the_saddle": "C–N 1.88 Å", "log10_prefactor": 13.4}, {"step": "HCN* → HCN(g)", "times": "4", "values": "as above"}, {"step": "2 H* → H2*", "times": "5", "rev-vdW-DF2": [0.71, 0.75, 5.9, 7.5, 8.5], "r²SCAN+rVV10": [0.77, 0.79, 5.4, 7.0, 8.2], "optB88-vdW": [0.67, 0.72, 6.4, 7.9, 8.9], "RPBE": [0.66, 0.7, 6.5, 7.9, 9.0], "bonds_at_the_saddle": "H–H 1.18 Å", "log10_prefactor": 14.1}, {"step": "H2* → H2(g)", "times": "5", "values": "as above"}]}]}, "competing_reactions": {"fastest_steps_of_each_reactant_and_ligand": {"Ru(Me-amd)2(CO)2*": [{"step": "Ru(Me-amd)2(CO)2* → Ru(Me-amd)(CO)2* + Me-amd*", "values": "as above"}, {"step": "Ru(Me-amd)2(CO)2* → Ru(Me-amd)2(CO)* + CO*", "rev-vdW-DF2": [-0.34, 0.25, 10.2, 10.6, 10.9], "r²SCAN+rVV10": [-0.25, 0.33, 9.3, 9.9, 10.3], "optB88-vdW": [-0.28, 0.25, 10.2, 10.6, 10.9], "RPBE": [-0.29, 0.36, 9.1, 9.7, 10.1], "bonds_at_the_saddle": "Ru–C 2.19 Å", "log10_prefactor": 12.8}, {"step": "Ru(Me-amd)2(CO)2* → Ru(CH3NC(CH3)NCH2)(Me-amd)(CO)2* + H*", "rev-vdW-DF2": [-0.48, 0.41, 9.9, 10.5, 10.9], "r²SCAN+rVV10": [-0.49, 0.45, 9.4, 10.1, 10.6], "optB88-vdW": [-0.4, 0.49, 9.0, 9.7, 10.3], "RPBE": [-0.42, 0.46, 9.3, 10.0, 10.5], "bonds_at_the_saddle": "C–H 1.45 Å", "log10_prefactor": 14.1}, {"step": "Ru(Me-amd)2(CO)2* → Ru(Me-amd)2(CO)2(g)", "rev-vdW-DF2": [4.72, 4.72, -25.3, -16.6, -10.4], "r²SCAN+rVV10": [5.53, 5.53, -33.9, -23.7, -16.5], "optB88-vdW": [4.61, 4.61, -24.2, -15.6, -9.6], "RPBE": [0.78, 0.78, 13.0, 13.1, 13.1], "log10_prefactor": 24.9}], "(CH3)2NNH2*": [{"step": "(CH3)2NNH2* → N(CH3)2* + NH2*", "values": "as above"}, {"step": "(CH3)2NNH2* → CH3N(CH2)NH2* + H*", "rev-vdW-DF2": [-0.5, 0.55, 8.1, 8.9, 9.5], "r²SCAN+rVV10": [-0.57, 0.54, 8.2, 9.0, 9.5], "optB88-vdW": [-0.39, 0.66, 7.0, 7.9, 8.6], "RPBE": [-0.31, 0.7, 6.5, 7.6, 8.3], "bonds_at_the_saddle": "C–H 1.45 Å", "log10_prefactor": 13.7}, {"step": "(CH3)2NNH2* → (CH3)2NNH2(g)", "rev-vdW-DF2": [1.81, 1.81, -0.5, 2.6, 4.8], "r²SCAN+rVV10": [2.06, 2.06, -3.3, 0.4, 2.9], "optB88-vdW": [1.81, 1.81, -0.5, 2.6, 4.8], "RPBE": [0.49, 0.49, 13.0, 13.1, 13.1], "log10_prefactor": 18.5}], "Me-amd*": [{"step": "Me-amd* → CH3NC(CH3)NCH2* + H*", "values": "as above"}], "CO*": [{"step": "CO* → CO(g)", "values": "as above"}, {"step": "CO* → C* + O*", "rev-vdW-DF2": [-0.25, 2.03, -8.7, -5.1, -2.5], "r²SCAN+rVV10": [-0.44, 2.07, -9.1, -5.4, -2.8], "optB88-vdW": [-0.18, 2.13, -9.8, -5.9, -3.2], "RPBE": [0.21, 2.42, -12.9, -8.5, -5.4], "bonds_at_the_saddle": "C–O 1.77 Å", "log10_prefactor": 12.8}]}, "the_precursor_alone": {"about": "One dose and purge of the precursor on the clean face at 400 °C, in rev-vdW-DF2's simulation.", "gases_given_off_less_taken_up_per_nm2": {"H2(g)": 21, "HCN(g)": 12, "CO(g)": 6.1, "Ru(Me-amd)2(CO)2(g)": -3.0, "C2H2(g)": 0.016}, "left_on_each_nm2": {"C2*": 5.8, "C*": 0.15, "CHC*": 0.15, "CH*": 0.098}, "one_of_its_routes": "Ru(Me-amd)2(CO)2(g) → Ru(s) + 4 HCN(g) + 2 CO(g) + 7 H2(g) + 2 C2*", "steps": [{"step": "Ru(Me-amd)2(CO)2(g) → Ru(Me-amd)2(CO)2*", "values": "as above"}, {"step": "Ru(Me-amd)2(CO)2* → Ru(Me-amd)(CO)2* + Me-amd*", "values": "as above"}, {"step": "Ru(Me-amd)(CO)2* → Ru(Me-amd)(CO)* + CO*", "values": "as above"}, {"step": "Ru(Me-amd)(CO)* → Ru(CO)* + Me-amd*", "values": "as above"}, {"step": "Me-amd* → CH3NC(CH3)NCH2* + H*", "times": "2", "values": "as above"}, {"step": "CH3NC(CH3)NCH2* → CH3NC(CH3)NCH* + H*", "times": "2", "values": "as above"}, {"step": "CH3NC(CH3)NCH* → CH3NC(CH3)NC* + H*", "times": "2", "values": "as above"}, {"step": "CH3NC(CH3)NC* → CH2NC(CH3)NC* + H*", "times": "2", "values": "as above"}, {"step": "CH2NC(CH3)NC* → CHNC(CH3)NC* + H*", "times": "2", "values": "as above"}, {"step": "CHNC(CH3)NC* → CNC(CH3)NC* + H*", "times": "2", "values": "as above"}, {"step": "CNC(CH3)NC* → CNC(CH2)NC* + H*", "times": "2", "values": "as above"}, {"step": "CNC(CH2)NC* → CH2CNC* + CN*", "times": "2", "values": "as above"}, {"step": "CH2CNC* → CH2C* + CN*", "times": "2", "values": "as above"}, {"step": "Ru(CO)* → Ru* + CO*", "values": "as above"}, {"step": "CH2C* → CHC* + H*", "times": "2", "values": "as above"}, {"step": "CHC* → C2* + H*", "times": "2", "rev-vdW-DF2": [0.48, 1.31, 0.7, 2.9, 4.5], "r²SCAN+rVV10": [0.42, 1.31, 0.7, 2.9, 4.5], "optB88-vdW": [0.52, 1.35, 0.3, 2.6, 4.2], "RPBE": [0.55, 1.37, 0.0, 2.4, 4.0], "bonds_at_the_saddle": "C–H 1.60 Å", "log10_prefactor": 14.4}, {"step": "CN* + H* → HCN*", "times": "4", "values": "as above"}, {"step": "HCN* → HCN(g)", "times": "4", "values": "as above"}, {"step": "CO* → CO(g)", "times": "2", "values": "as above"}, {"step": "2 H* → H2*, with no saddle by assumption", "times": "7", "values": "as above"}, {"step": "H2* → H2(g)", "times": "7", "values": "as above"}, {"step": "Ru* → Ru(s)", "values": "as above"}]}, "by_thermodynamics": {"about": "Each reactant's most favourable overall reaction by itself or with the film, whatever its rate, among the calculated solids and this network's gases, by rev-vdW-DF2's free energy at 300 °C.", "Ru(Me-amd)2(CO)2": {"reaction": "Ru(Me-amd)2(CO)2(g) → Ru(s) + 9/2 C(s) + CO2(g) + 2 N2(g) + 9/2 CH4(g)", "electronic energy, and free energy at 200, 300 and 400 °C with each gas at 1 bar, in eV": {"rev-vdW-DF2": [-3.36, -7.7, -8.5, -9.28], "r²SCAN+rVV10": [-3.4, -7.74, -8.54, -9.33], "optB88-vdW": [-3.38, -7.72, -8.52, -9.3], "RPBE": [-4.24, -8.58, -9.38, -10.17]}, "agreement": "The functionals agree on the sign at 300 °C, where they differ by up to 0.88 eV, or 10% of its mean size."}, "(CH3)2NNH2": {"reaction": "(CH3)2NNH2(g) → N2(g) + 2 CH4(g)", "electronic energy, and free energy at 200, 300 and 400 °C with each gas at 1 bar, in eV": {"rev-vdW-DF2": [-1.71, -3.26, -3.54, -3.81], "r²SCAN+rVV10": [-1.76, -3.32, -3.59, -3.87], "optB88-vdW": [-1.83, -3.38, -3.66, -3.94], "RPBE": [-2.3, -3.86, -4.13, -4.41]}, "agreement": "The functionals agree on the sign at 300 °C, where they differ by up to 0.59 eV, or 16% of its mean size."}}, "decomposition_in_the_gas": {"method": "Single points in Gaussian bases in our DFT code, on PBE0-D3(BJ) structures, for the single steps that a search with the learned potential OrbMol-v2 found likeliest. Saddles have transition-state theory's rates, and bonds that break without one a ceiling, from rejoining at every collision. The rates are for 10 Pa of the vapour in 100 Pa of N2, and are forward ones alone, so less is lost where the products rejoin. Surfaces, chains and routes of several steps aren't counted, and can be far faster. Against 5 measured rates of silanes' and aluminium alkyls' eliminations at high pressure, the rates were off by a mean factor of 18.1 in ωB97M-V, 19.8 in PBE0-D3(BJ) and 86.0 in r²SCAN-D4. As free-energy barriers, in ωB97M-V, 8 differences between them of over 0.2 eV (0.68 on average) were 29% off, and 100% had the right sign. So ωB97M-V missed our pass mark (tenfold, with differences under 50% off and 85% right in sign). No transition metal's rate was checked, nor the slowing at low pressure. These rates aren't in the simulation.", "Ru(Me-amd)2(CO)2": {"fastest_at_400_°C": "Ru(Me-amd)2(CO)2 → Ru(Me-amd)2(CO) + CO", "log10 of a ceiling on the calculated channels' forward rate per second at 200, 300 and 400 °C": {"ωB97M-V": [0.5, 3.6, 5.7], "PBE0-D3(BJ)": [-1.7, 1.6, 4.0], "r²SCAN-D4": [-1.7, 2.1, 3.8], "ωB97M(2)": [-1.5, 2.0, 4.4], "CCSD(T)": [-0.5, 2.7, 5.0]}}, "(CH3)2NNH2": {"fastest_at_400_°C": "(CH3)2NNH2 → N(CH3)2 + NH2", "log10 of a ceiling on the calculated channels' forward rate per second at 200, 300 and 400 °C": {"ωB97M-V": [-9.6, -4.9, -1.7], "PBE0-D3(BJ)": [-8.5, -4.0, -1.1], "r²SCAN-D4": [-6.3, -2.5, 0.1], "ωB97M(2)": [-10.2, -5.3, -2.0], "CCSD(T)": [-9.4, -4.7, -1.6]}}}}, "simulated_growth": {"about": "Simulated every 25 °C. Growth is the metal's atoms a nm² in the last cycle, and counts from 0.15. It's unlimited, as in chemical vapour deposition, if it's over 30 or if a dose of the precursor by itself still deposits over a quarter as much after 200 to 1,900 s of it, on the shared steps, which lack any traps or routes that this cycle's add. That deposit may then still be changing, by tenfold or more. What one reactant deposits otherwise is named at about that share, and etching is a net loss of the metal. Such rates assume an endless supply of gas. Self-limited growth needn't be saturated, since the cycle may clear the residues that stop a reactant by itself. A window is where growth is self-limited, the metal's share of the deposit is within 9 at.% of the film's, the precursor doesn't go on depositing with its residues, and no foreign solid is named. One is named only if it's favoured at the end of every dose (in unlimited growth, of the precursor's), among the elements and the incomplete set of compounds, nearly all binary, that were calculated. The face also has to hold over one atom a nm² of each of its foreign elements, even if only in whole ligands, so a solid may be favoured within a window too. Of several, the one that gains most for each of its atoms is named, though another may be more stable. Where the cycles swing, and no solid passes that test in all of them, one that passes it in over half of them is named. Wherever growth passed those tests as self-limited, up to five cycles were also run with the precursor's dose 100 times as long, and likewise with that of any co-reactant with Al or Zn. The precursor's part of a deposit is its metal, and that co-reactant's is all the rest. Unless that part was then under 4.5 atoms a nm², or under 7.5 times the usual growth, whole runs followed with the dose 10 and 100 times as long, and one that swings gives its mean. A rise from one length to the next is steep if each usual dose's length adds over 0.15 atoms a nm², and over a quarter of the usual growth. Growth doesn't count as self-limited where that part passes 45 atoms a nm² (80 for the precursor on a metal, with a co-reactant of Si or B, or with one of Al or Zn where the precursor alone deposits under 0.15) with or after a steep rise, even if it then levels off. Where the hundredfold dose gave under 45, but over 13.5 and over 22.5 times the usual growth, a dose 1,000 times as long was run too, which counts only if its own rise is steep. All those runs start from the clean face, which a longer dose can poison sooner, so a rise can be missed. The amounts are given up to 400 °C, and not for the further runs. All four functionals put every checked deposition from a halide, a carbonyl or RuO4 too far uphill, by about half of its enthalpy's mean size, so a lack of growth, or etching, may be false even where they agree.", "doubt": "As the precursor lands, a ligand already lets go of much of its hold on the metal, so its binding includes that, and its first barriers aren't those of the whole molecule. Whether a search finds such a form is partly chance, and can make similar precursors' binding differ by over 2 eV. The precursor's carbon has no sink in the model's main runs, so any that stays shuts the face, and limits the growth by assumption. A lack of deposition by the precursor alone, or a window's upper end, is therefore no sign that it's stable. In the other limit, if its carbon can also become graphite with no barrier, which may be too easy, the precursor alone first goes on depositing at 175 °C in rev-vdW-DF2. Only bare C atoms and chains become graphite, so any other fragments can jam the face, and delay that by over 100 K. Whether rev-vdW-DF2 has a window rests on which adsorbates are assumed to crowd each other.", "rev-vdW-DF2": {"outcomes": {"50 to 275 °C": "no growth of Ru, with solid C favoured", "300 to 650 °C": "self-limited growth, with solid C favoured"}, "°C": [100, 150, 200, 250, 300, 350, 400], "Ru in a cycle": [0, 0, 0, 0.024, 0.2, 0.46, 1.2], "Ru from the precursor alone, with no sink for its carbon": [0, 0.017, 0, 0, 0, 0, 0], "Ru from the precursor alone, if its residues can form solids, and its carbon graphite, with no barrier": [0, 0.079, 0.54, 6.2, 36, 13, 52], "C left in broken ligands by its first dose": [12, 14, 12, 13, 13, 12, 12], "at_275_°C_where_the_cycles_give_no_growth": {"left_on_each_nm2": {"N*": 4.4, "CH*": 4.1, "CHC*": 3.2, "C2*": 1.0}, "most_limiting_step": "CH3NCH2* → CH3NCH2(g), in the dose and purge of (CH3)2NNH2. Its barrier on the bare face is 1.98 eV. Made ten times faster both ways, it raises the growth a few cycles later from 0.082 to 0.4, the most of 35 tried that pile up no residue. Over the last 20 of 200 more cycles the mean growth is 0.4 with that haste, and 0.082 without."}}, "r²SCAN+rVV10": {"outcomes": {"50 to 325 °C": "no growth of Ru, with solid C favoured", "350 to 650 °C": "self-limited growth, with solid C favoured"}, "°C": [100, 150, 200, 250, 300, 350, 400], "Ru in a cycle": [0, 0, 0, 0, 0.024, 0.19, 0.47], "Ru from the precursor alone, with no sink for its carbon": [0, 0, 0.011, 0, 0, 0, 0], "Ru from the precursor alone, if its residues can form solids, and its carbon graphite, with no barrier": [0, 0, 0.25, 0.6, 3.6, 13, 56], "C left in broken ligands by its first dose": [12, 12, 15, 12, 13, 13, 12], "at_325_°C_where_the_cycles_give_no_growth": {"left_on_each_nm2": {"N*": 4.4, "CHC*": 2.8, "CH*": 2.8, "C2*": 2.0}, "most_limiting_step": "CH3NCH2* → CH3NCH2(g), in the dose and purge of (CH3)2NNH2. Its barrier on the bare face is 2.19 eV. Made ten times faster both ways, it raises the growth a few cycles later from 0.076 to 0.35, the most of 32 tried that pile up no residue. Over the last 20 of 200 more cycles the mean growth is 0.35 with that haste, and 0.076 without."}}, "optB88-vdW": {"outcomes": {"50 to 225 °C": "no growth of Ru, with solid C favoured", "250 to 650 °C": "self-limited growth, with solid C favoured"}, "°C": [100, 150, 200, 250, 300, 350, 400], "Ru in a cycle": [0, 0.005, 0.029, 0.31, 0.88, 1.6, 2.1], "Ru from the precursor alone, with no sink for its carbon": [0, 0.0065, 0, 0, 0, 0, 0], "Ru from the precursor alone, if its residues can form solids, and its carbon graphite, with no barrier": [0, 0.017, 0.71, 3.5, 60, 620, 3600], "C left in broken ligands by its first dose": [12, 15, 9.5, 13, 12, 12, 12], "at_225_°C_where_the_cycles_give_no_growth": {"left_on_each_nm2": {"CH*": 5.7, "N*": 5.4, "CHC*": 3.2, "C2*": 0.25}, "most_limiting_step": "CH3NCH2* → CH3NCH2(g), in the dose and purge of (CH3)2NNH2. Its barrier on the bare face is 1.92 eV. Made ten times faster both ways, it raises the growth a few cycles later from 0.1 to 0.34, the most of 33 tried that pile up no residue. Over the last 20 of 200 more cycles the mean growth is 0.34 with that haste, and 0.1 without."}}, "RPBE": {"outcomes": {"50 to 275 °C": "no growth of Ru, with solid C favoured", "300 to 650 °C": "no growth of Ru"}, "°C": [100, 150, 200, 250, 300, 350, 400], "Ru in a cycle": [0, 0, 0, 0, 0.0077, 0.056, 0.058], "Ru from the precursor alone, with no sink for its carbon": [0, 0, 0, 0, 0, 0, 0], "Ru from the precursor alone, if its residues can form solids, and its carbon graphite, with no barrier": [0, 0, 0, 0, 0, 0, 0], "C left in broken ligands by its first dose": [3.2, 3.2, 2.6, 2.3, 1.2, 0.72, 0.45], "at_400_°C_where_the_cycles_give_no_growth": {"left_on_each_nm2": {"N*": 5.8, "CN*": 0.53}, "most_limiting_step": "Ru(Me-amd)2(CO)2* → Ru(Me-amd)(CO)2* + Me-amd*, in the dose and purge of Ru(Me-amd)2(CO)2. Its barrier on the bare face is 0.00 eV. Made ten times faster both ways, it raises the growth a few cycles later from 0.058 to 0.11, the most of 44 tried that pile up no residue. Over the last 20 of 200 more cycles the mean growth is 0.11 with that haste, and 0.058 without."}}, "rev-vdW-DF2, if every adsorbate crowds every other": {"50 to 275 °C": "no growth of Ru, with solid C favoured", "300 to 375 °C": "self-limited growth, with solid C favoured", "400 to 650 °C": "self-limited growth"}}, "one_simulated_cycle": {"about": "Cycle 5 of rev-vdW-DF2's simulation at 350 °C, on each nm². Only the largest amounts are given.", "doses": [{"dose": "Ru(Me-amd)2(CO)2", "gases_given_off_less_taken_up": {"H2(g)": 2.9, "HCN(g)": 2.0, "CO(g)": 0.92, "Ru(Me-amd)2(CO)2(g)": -0.46, "C2H2(g)": 0.0084}, "left_after_its_purge": {"C2*": 4.7, "N*": 3.8, "CHC*": 0.96, "CH*": 0.64, "C*": 0.11}}, {"dose": "(CH3)2NNH2", "gases_given_off_less_taken_up": {"H2(g)": 6600, "HCN(g)": 4400, "(CH3)2NNH2(g)": -2200, "CH3NCH2(g)": 1.6, "C2H2(g)": 0.074, "C2H4(g)": 0.011}, "left_after_its_purge": {"N*": 3.9, "C2*": 3.7, "C*": 1.2, "CHC*": 0.75, "CH*": 0.39}}]}, "simulated_window_up_to_400_°C": {"rev-vdW-DF2": "none", "r²SCAN+rVV10": "none", "optB88-vdW": "none", "RPBE": "none", "agreement": "No functional has one.", "rev-vdW-DF2, if every adsorbate crowds every other": "400 °C", "self-limited growth, without the window's other conditions": {"rev-vdW-DF2": "300 to 400 °C", "r²SCAN+rVV10": "350 to 400 °C", "optB88-vdW": "250 to 400 °C", "RPBE": "none"}}}